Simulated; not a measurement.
{"formula": "TiFe12", "space_group": "I4/mmm", "property": "magnetic ground state among collinear orders", "method": {"name": "r²SCAN", "program": "dft", "known_error": "On metals of V to Ni other than oxides and halides in our tests, it told rightly whether a magnet has a net moment or is an antiferromagnet in 82 of 96, made strong magnets' net moments 14% too large on average, and gave moments to 13 of 22 that have no magnetic order. Its competing phases and elements may have used any of our builds. Put on one zero, their energies agreed within 0.13 meV per atom in nine of ten, but about one magnetic run in fifty ended in another state."}, "notes": ["The moments are spins alone, and a site's is that within a sphere whose radius is about 0.4 of its atom's shortest bond.", "A label such as Fe1 counts that element's sites, in the structure's order.", "Moments that are too large can reverse the polarisation's sign, as they do in iron.", "r²SCAN puts the magnetic metals Cr, Fe and Co too low in energy beside many of their compounds, so one that has been made can seem unstable, most of all where that element is among its competing phases.", "In our tests r²SCAN made most magnetic metals' net moments too large, a few by over half. A weak moment can be several times too large, and even a large one may not be real."], "caution": "Some of these results are doubtful; see the notes after them.", "values": {"magnetic_order": "ferrimagnetic", "kind_of_order_is_decided_in_this_method": true, "net_moment_μB_per_formula_unit": 29.98, "magnetisation_T": 2.13, "site_moments_μB": {"Ti": -1.38, "Fe1": 2.6, "Fe2": 2.91, "Fe3": 2.81}, "spin_polarisation_at_fermi_level_percent": -42, "list_of_orders": [{"order": "the ground state's order (spins opposed in none of the Fe1–Fe1 pairs at 2.36 Å, none of the Fe2–Fe2 pairs at 2.40 Å, none of the Fe1–Fe3 pairs at 2.41 Å, none of the Fe1–Fe2 pairs at 2.55 Å and all of the Fe3–Ti pairs at 2.95 Å)", "energy_meV_per_magnetic_atom": 0}, {"order": "spins opposed in none of the Fe1–Fe1 pairs at 2.36 Å, none of the Fe2–Fe2 pairs at 2.40 Å, half of the Fe1–Fe3 pairs at 2.41 Å, half of the Fe1–Fe2 pairs at 2.55 Å and all of the Fe3–Ti pairs at 2.95 Å", "energy_meV_per_magnetic_atom": 145}, {"order": "spins opposed in none of the Fe1–Fe1 pairs at 2.36 Å, all of the Fe2–Fe2 pairs at 2.40 Å, none of the Fe1–Fe3 pairs at 2.41 Å, half of the Fe1–Fe2 pairs at 2.55 Å and all of the Fe3–Ti pairs at 2.95 Å", "energy_meV_per_magnetic_atom": 157}, {"order": "spins opposed in all of the Fe1–Fe1 pairs at 2.36 Å, none of the Fe2–Fe2 pairs at 2.40 Å, half of the Fe1–Fe3 pairs at 2.41 Å, half of the Fe1–Fe2 pairs at 2.55 Å and all of the Fe3–Ti pairs at 2.95 Å", "energy_meV_per_magnetic_atom": 210}]}, "structure": {"cell": {"a": 8.321, "c": 4.727}, "sites": [["Ti", "2a", 0, 0, 0], ["Fe", "8f", 0.25, 0.25, 0.25], ["Fe", "8i", 0.3557, 0, 0], ["Fe", "8j", 0.2868, 0.5, 0]], "relaxed_in": "r²SCAN", "starting_structure": "a guess, made by putting other elements into a structure that a learned potential had relaxed, and scaling its cell"}, "ground_state": {"method": "r²SCAN", "program": "dft", "energy_above_hull_meV_per_atom": 111}, "notes_on_the_results": {"notes": ["By their coarse meshes of k-points, the list's energies can be several meV off.", "The polarisation is averaged over about 0.1 eV, and is negative since it favours the minority spin.", "Spins are parallel out to 2.91 Å, and opposed in all of the Fe3–Ti pairs at 2.96 Å and in all of the Fe2–Ti pairs at 2.96 Å.", "This is the lowest state found from 73 collinear starts. The list's distances and energies, per Ti or Fe atom, are from rougher runs with fewer k-points, on the structure relaxed from parallel spins. Some spins of a parallel start turned over by themselves, so there is no relaxed parallel state to compare with. The list leaves out further states, from +174 up."]}}